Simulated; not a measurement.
{"formula": "Cu3GeBr2F6", "space_group": "C2/m", "property": "band gap", "method": {"name": "HSE06, without phonons or spin–orbit coupling", "program": "dft", "known_error": "In our tests on 44 magnetic insulators of 3d metals, HSE06 missed the measured gap, mostly an edge of absorption, by 0.7 eV on average, and was usually too wide."}, "notes": ["The least direct gap is taken within one spin.", "Coordinates of k are in the reciprocal axes of the conventional cell.", "The remaining notes are on the crystal's structure and ground state.", "r²SCAN binds monovalent Cu in halides too weakly against divalent Cu and the metal, by 0.3 to 0.5 eV for each Cu atom in our tests against measurement. So it makes the real CuCl, CuBr and CuI unstable, and halides with less Cu too stable.", "Without a U, r²SCAN can turn an insulating oxide or halide with moments into a metal.", "r²SCAN can give a metal moments that are too large, or that the real one lacks, and can choose the wrong order."], "structure": {"cell": {"a": 12.629, "b": 6.006, "c": 4.798, "beta": 92.63}, "sites": [["Cu", "2a", 0, 0, 0], ["Cu", "4f", 0.25, 0.25, 0.5], ["Ge", "2d", 0, 0.5, 0.5], ["Br", "4i", 0.1872, 0, 0.1583], ["F", "4i", 0.3727, 0, 0.6616], ["F", "8j", 0.0494, 0.2842, 0.7346]], "relaxed_in": "r²SCAN", "starting_structure": "a calculated one from the Alexandria database"}, "values": {"band_gap_eV": 0.11, "gap_type": "indirect", "valence_top_at": "zone-boundary point k = (1, 0, −0.5)", "conduction_bottom_at": "zone-boundary point k = (1, 0, 0)", "least_direct_gap_eV": 0.16, "least_direct_gap_at": "zone-boundary point k = (1, 0, 0)", "sizes_of_the_largest_moments_within_atomic_spheres_μB": {"Cu": 0.65}}, "ground_state": {"method": "r²SCAN", "program": "dft", "energy_above_hull_meV_per_atom": 62, "band_gap_eV": 0.0, "magnetic_order": "ferromagnetic"}, "notes_on_the_results": {"notes": ["Both edges belong to the minority spin.", "The remaining notes are on the crystal's structure and ground state.", "The ground state's Fermi level lies about 0.3 eV below a gap of about 1.8 eV, with 1 hole between them for every 12 atoms."]}, "run_times": {"this_property": ["HSE06 single point with band energies, 3 runs (12 atoms, 90 k-points, spin-polarised): from 88 s (bands at 11 k-points) to 2.0 min (bands at 5 k-points) on 16 vCPUs (Intel Xeon), summing to 5.0 min.", "PBEsol+U single point, 2 runs (12 atoms, 18 k-points, spin-polarised): 7 to 13 s each on 4 vCPUs (Intel Xeon).", "PBEsol+U search for the lowest filling of the orbitals (12 atoms, 18 k-points, spin-polarised, light settings): 23 s on 4 vCPUs (Intel Xeon).", "Together these used 83 vCPU-minutes."]}}